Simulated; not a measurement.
{"formula": "K2AgSbS4", "space_group": "Pnn2", "property": "point defect", "of": {"defect": "Sm on Ag's site", "site": ["Ag", "2a", 0, 0, 0.5125]}, "method": {"name": "r²SCAN+rVV10 supercell at one k-point, searched from several starting structures in PBEsol, corrected for its size, and set against HSE06's band edges, with the 4f electrons of Sm held in the core, as many as Sm³⁺ has", "program": "VASP 6.6.1, with our DFT code for the band edges and the permittivity, and pydefect 0.10.1 for the correction", "known_error": "This sort of defect wasn't checked systematically, but donors' levels deeper than 0.1 eV were 0.4 eV from measured ones on average, and anion vacancies' 0.6 eV; any level at which the 4f shell of Sm gains or loses an electron is missing, and so is any charge that needs one; formation energies were 0.5 eV off for Schottky and Frenkel pairs, nearly all in halides, and a like calculation of neutral oxygen vacancies was 0.8 eV off."}, "notes": ["Charges from +2 to −2 were calculated, in a supercell of 64 atoms whose images lie 12.9 Å apart. There, at one mean-value k-point, away from Γ, VASP relaxed 21 defect structures with PBEsol, and then, with r²SCAN+rVV10, the best at each charge that the defect held. A relaxation stops, often at its first step in the second functional, once it is predicted to gain under 4 meV more in the first or 8 meV in the second, and that gain is counted. One that runs out of steps may have up to 50 meV left. The size correction (after Kumagai and Oba) uses a static permittivity of 8.4 to 8.9 by axis.", "The remaining notes are on the crystal's structure and ground state.", "r²SCAN+rVV10 puts Cu's and Ag's filled d levels too high, so such a compound's gap is typically 0.6 to 1.1 eV too narrow, and can close."], "caution": "Some of these results are doubtful; see the notes after them.", "structure": {"cell": {"a": 10.212, "b": 10.494, "c": 7.852}, "sites": [["K", "2a", 0, 0, 0], ["K", "2b", 0, 0.5, 0.3376], ["K", "4c", 0.2548, 0.2291, 0.4994], ["Ag", "2a", 0, 0, 0.5125], ["Ag", "2b", 0, 0.5, 0.7968], ["Sb", "4c", 0.2281, 0.7742, 0.5001], ["S", "4c", 0.0449, 0.7974, 0.3196], ["S", "4c", 0.075, 0.2783, 0.8438], ["S", "4c", 0.2145, 0.9486, 0.6881], ["S", "4c", 0.2182, 0.577, 0.64]], "relaxed_in": "r²SCAN+rVV10", "starting_structure": "a measured one from the Crystallography Open Database"}, "values": {"host_band_gap_eV": 2.2, "stable_charges": [2, 1, 0], "further_charges_may_be_stable": true, "transition_levels": [{"charges": "+2/+1", "above_valence_band_eV": 0.8, "below_conduction_band_eV": 1.4}, {"charges": "+1/0", "above_valence_band_eV": 0.86, "below_conduction_band_eV": 1.34}], "formation_energy_with_fermi_level_at_valence_band_top_eV": {"+2": 1.02, "+1": 1.82, "0": 2.68}, "formation_energy_with_fermi_level_in_mid_gap_eV": 2.68, "growth_for_these_energies": {"favours_the_defect": "most", "chemical_potentials_from_elements_at_0_K_eV": {"Sm": -6.09, "Ag": -0.15}, "in_equilibrium_with": ["solid AgS₂ (structure by analogy)", "solid KAg₅S₃ from the Materials Project", "solid KSbS₂ from the Materials Project", "solid K₃SbS₄ from the Materials Project", "solid Sm₁₀S₁₉ from the Materials Project"]}, "unpaired_electrons_outside_4f_shells": {"+2": 0, "+1": 1, "0": 0}, "capture_of_a_carrier": {"charge_before": 1, "captures": "electron", "zero_phonon_line_eV": 1.34, "relaxation_energy_eV": 0.69, "mean_phonon_energy_meV": 23, "huang_rhys_factor": 30.4, "classical_barrier_to_nonradiative_capture_eV": 0.15, "emission_peak_if_radiative_eV": 0.65, "emission_width_at_300_K_eV": 0.46}}, "ground_state": {"method": "r²SCAN+rVV10", "program": "our DFT code", "energy_above_hull_meV_per_atom": 2, "magnetic_order": "none"}, "notes_on_the_results": {"notes": ["Aligned by the mean electrostatic potential, HSE06's valence-band top lies 0.42 eV below r²SCAN+rVV10's, and its conduction-band bottom 0.27 eV above r²SCAN+rVV10's, whose gap is 1.51 eV with the supercell's settings. These values leave out spin–orbit coupling, which hardly changes the ground state's gap. Unless it is said below, a deep level stays put while those edges move, so its depth changes by that edge's shift.", "At a charge of +2, it has 6 S at 2.69 to 3.26 Å, where Ag had 4 S at 2.65 Å, and lies 0.6 Å off the site. At a charge of +1, with one unpaired electron and 83% of the atoms' spin on three S and one Sb, it has 5 S at 2.59 to 3.04 Å, where Ag had 4 S at 2.65 Å, and lies 0.5 Å off the site. At a charge of 0, it has 4 S at 2.49 to 2.83 Å, where Ag had 4 S at 2.65 Å, and lies 0.5 Å off the site. At a charge of −1, with one unpaired electron and 84% of the atoms' spin on four S and one Sb, it has 5 S at 2.60 to 2.91 Å, where Ag had 4 S at 2.65 Å, and lies 0.6 Å off the site, and one S atom has moved 1.0 Å off its site. At a charge of −2, it has 5 S at 2.64 to 2.95 Å and 1 Sb at 3.17 Å, where Ag had 4 S at 2.65 Å and 1 Sb at 3.32 Å, and lies 0.5 Å off the site, and 2 S atoms have moved 1.1 Å off their sites.", "The competing phases have Sm only as trivalent, so a real phase with another valence could raise the defect's least cost. These energies put the crystal 2 meV per atom above its competing phases of other formulas, which is within the functional's error, so it is taken as level with them, which narrows the chemical potentials' range or fixes them.", "At a charge of +1 the defect can capture an electron from the conduction-band bottom, which frees 1.34 eV. The atoms then move, by 5.3 amu^½ Å in mass-weighted distance, and give 0.69 eV to phonons, so the emission peaks at 0.65 eV. Of that relaxation, 0.15 eV is the correction for the cell's size, mostly for the ions' polarisation beyond it. The motion and its forces are only those within the cell. By the forces that set off that motion, the phonons' mean energy is 23 meV, and so the Huang–Rhys factor is 30. That makes the band 0.30 eV wide at half its height in the cold, and 0.46 eV at 300 K. The two states' parabolas cross 0.15 eV up, which is the classical barrier to capture without light. Any error in HSE06's gap passes into these energies. Stiff modes rule the phonons' mean energy, so the Huang–Rhys factor is a lower bound. This isn't the light of a transition within Sm's own d or f shells, which wasn't calculated. The electron is taken from its band's edge, though by this method it first traps itself in this crystal, by 0.42 eV, which would lower the zero-phonon line by as much. In our tests in GaN, this method's emission peaks were 0.15 to 0.9 eV too low.", "At a charge of −2 at least one starting structure didn't settle, or rearranged the whole cell, and is left out. It didn't settle on every site, so a lower one may have been missed. The 4f electrons of Sm are held in the core, so any band edge, level or trapping that they would bring is left out.", "At a charge of −1, but for the move of the conduction-band bottom to HSE06's, electrons are bound hardly more deeply than in the perfect crystal, if at all, and may lie on the host. So that charge isn't counted. Whether a charge more negative than 0 is stable isn't known, since that turns on an energy that this method can't give.", "These numbers aren't settled, and are only for information. With the Fermi level at the valence-band top, the formation energy came out at 4.23 eV at a charge of −1 and 5.78 eV at −2. Counted from the valence-band top, the runs put the level (0/−1) at 1.55 eV and the level (−1/−2) at 1.55 eV.", "The charge +1 is stable by only 0.03 eV, which is within this method's error, so it may not be stable at all. Only the nearest neighbours are listed, so longer bonds may be left out."]}, "run_times": {"this_property": ["Our DFT code, r²SCAN single point (32 atoms, 3×3×3 k-mesh): 34 s on 4 vCPUs (AMD EPYC).", "Our DFT code, r²SCAN single point (32 atoms, 54 k-points): 22 s on 16 vCPUs (AMD EPYC).", "Our DFT code, r²SCAN single point with band energies, 3 runs (32 atoms): from 17 s (36 k-points, bands at 4 k-points) to 43 s (3×3×3 k-mesh, bands at 47 k-points) on 16 vCPUs, summing to 85 s.", "Our DFT code, HSE06 single point with band energies (32 atoms, 12 k-points, bands at 2 k-points): 3.9 min on 32 vCPUs (Intel Xeon).", "Our DFT code, r²SCAN DFPT Γ-point phonons, permittivity and Born charges with their ground state (32 atoms, 24 k-points, further k-points of its own for the field's response): 3.7 min on 16 vCPUs (AMD EPYC).", "pydefect, finite-size charge corrections, 20 runs: 2 s each on 4 vCPUs (Intel Xeon), summing to 40 s.", "Its runs, timed or not, include those on the perfect crystal, and any on an element, but not those behind its hull of competing phases."]}}